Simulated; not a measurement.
{"material": "Si₀.₅₉₃₇₅Ge₀.₄₀₆₂₅/Si₀.₉₆₈₇₅Sn₀.₀₃₁₂₅ on Ge(001)", "family": "junctions of silicon, germanium and tin", "design": {"substrate": "Ge", "face": "001", "first": "Si0.59375Ge0.40625", "second": "Si0.96875Sn0.03125"}, "junction": "Si₀.₅₉₃₇₅Ge₀.₄₀₆₂₅/Si₀.₉₆₈₇₅Sn₀.₀₃₁₂₅ on Ge(001)", "substrate": "Ge", "face": "001", "method": "VASP. Each layer is strained to the substrate's lattice and relaxed in r²SCAN+rVV10. Its band edges are HSE06's, plus the shift that spin–orbit coupling gives the valence edge in r²SCAN. A superlattice of the two, relaxed in r²SCAN, lines them up. An alloy's conduction edge is the centre of its lowest unfolded valley. Its valence edge comes from the centre of its cell's three top levels, split again by the standard three-band formula, with its parents' calculated splitting under this strain and the cell's own strength of spin–orbit coupling.", "check_against_measurements": {"summary": "Against 19 measured junctions on (001), the barrier for holes missed by 0.10 eV on average, which passed narrowly. Most were measured by only one laboratory each, 17 have pure silicon as one side, and only three differ in tin, by up to 10%. The four barriers for electrons all join silicon to alloys with at most 35% germanium, so those in germanium-rich or tin alloys are unchecked, as are junctions of germanium with its tin alloys, the (110) face and the gaps.", "properties": {"barrier for holes": {"bar": "met", "least_change_taken_as_resolved": "0.2 eV"}, "barrier for electrons": {"bar": "missed, with only four measured junctions against the six needed, though those were 0.05 eV off on average", "least_change_taken_as_resolved": "0.2 eV"}}}, "limits": "The atoms are at rest and the interfaces abrupt. Each layer is taken as coherent and uniform, whether or not it could be grown so. This method's gaps are mostly too small, by up to about 0.3 eV in cubic III–V compounds, 0.5 in cubic II–VI ones and 0.9 in ZnO, so it can close a narrow gap that is really open. Against the centre of the top levels in cells of 256 atoms, in r²SCAN without spin–orbit coupling, an alloy's valence edge was mostly within 0.04 eV, but up to 0.12 too low in alloys of very unlike anions, whose highest, partly localised level lay up to 0.18 above it. The small cell also mixes the valleys, so the conduction edge can lie 0.3 eV above the cell's lowest level, and is then uncertain by about 0.1.", "definition": "A barrier is the step in energy that a carrier meets in passing from the first layer into the second, as the mean of the superlattice's two interfaces. For electrons it is the second layer's conduction edge less the first's, and for holes the first layer's valence edge less the second's.", "barriers_eV": {"HSE06": {"electrons": -0.265, "holes": 0.141}, "HSE06 with spin–orbit coupling": {"electrons": -0.265, "holes": 0.151}}, "alignment_as_calculated": "of type II, with electrons in the second layer and holes in the first, whose edges lie 0.35 eV apart, though its smaller barrier is near enough to zero for the method's error to change the type", "first_layer": {"material": "Si0.59375Ge0.40625", "cell": "one special quasirandom structure of 32 atoms", "unstrained_a_by_Vegards_law_A": 5.521, "mean_strain_in_plane_percent": 2.34, "strain_along_growth_axis_percent": -1.98, "mean_tensile_stress_in_plane_GPa": 3.9, "mean_bond_lengths_A": {"Ge–Ge": 2.456, "Si–Ge": 2.421, "Si–Si": 2.381}, "band_gap_eV": {"HSE06": 0.627, "HSE06 with spin–orbit coupling": 0.614}, "HSE06_valleys_above_conduction_edge_eV": {"Δ": [0.42, 0.42, 0.0], "X": [0.5, 0.5, 0.16], "L": [0.63, 0.62, 0.63, 0.61], "Γ": [1.63]}, "splitting_of_top_two_valence_bands_from_its_parents_under_this_strain_eV": 0.264, "small_cells_own_highest_level_above_the_valence_edge_eV": -0.006, "structure_before_relaxing": {"cell_A": [[7.99, 0.0, 0.0], [0.0, 7.99, 0.0], [0.0, 0.0, 10.805]], "symbols": ["Ge", "Si", "Si", "Si", "Ge", "Ge", "Si", "Si", "Ge", "Si", "Si", "Si", "Si", "Si", "Si", "Ge", "Ge", "Si", "Ge", "Si", "Si", "Ge", "Ge", "Ge", "Si", "Si", "Si", "Ge", "Si", "Ge", "Ge", "Si"], "positions_A": [[0.0, 0.0, 0.675], [1.998, 0.0, 2.026], [1.998, 1.998, 3.377], [0.0, 1.998, 4.727], [0.0, 0.0, 6.078], [1.998, 0.0, 7.428], [1.998, 1.998, 8.779], [0.0, 1.998, 10.13], [0.0, 3.995, 0.675], [1.998, 3.995, 2.026], [1.998, 5.993, 3.377], [0.0, 5.993, 4.727], [0.0, 3.995, 6.078], [1.998, 3.995, 7.428], [1.998, 5.993, 8.779], [0.0, 5.993, 10.13], [3.995, 0.0, 0.675], [5.993, 0.0, 2.026], [5.993, 1.998, 3.377], [3.995, 1.998, 4.727], [3.995, 0.0, 6.078], [5.993, 0.0, 7.428], [5.993, 1.998, 8.779], [3.995, 1.998, 10.13], [3.995, 3.995, 0.675], [5.993, 3.995, 2.026], [5.993, 5.993, 3.377], [3.995, 5.993, 4.727], [3.995, 3.995, 6.078], [5.993, 3.995, 7.428], [5.993, 5.993, 8.779], [3.995, 5.993, 10.13]]}, "structure_after_relaxing": {"cell_A": [[7.99, 0.0, 0.0], [0.0, 7.99, 0.0], [0.0, 0.0, 10.824]], "symbols": ["Ge", "Si", "Si", "Si", "Ge", "Ge", "Si", "Si", "Ge", "Si", "Si", "Si", "Si", "Si", "Si", "Ge", "Ge", "Si", "Ge", "Si", "Si", "Ge", "Ge", "Ge", "Si", "Si", "Si", "Ge", "Si", "Ge", "Ge", "Si"], "positions_A": [[0.015, 0.026, 0.702], [1.993, 0.003, 2.087], [2.008, 2.005, 3.388], [0.033, 2.03, 4.718], [0.014, -0.007, 6.034], [2.025, 0.001, 7.461], [1.977, 2.03, 8.791], [0.03, 2.003, 10.143], [0.012, 3.969, 0.708], [2.023, 3.994, 2.061], [1.976, 5.986, 3.367], [0.009, 5.959, 4.696], [0.038, 4.001, 6.055], [1.995, 3.994, 7.431], [2.03, 5.959, 8.784], [0.034, 5.988, 10.135], [3.979, -0.032, 0.71], [5.997, -0.021, 2.054], [5.981, 2.009, 3.394], [3.961, 2.001, 4.747], [3.982, 0.026, 6.059], [5.966, 0.005, 7.408], [6.015, 2.007, 8.811], [3.964, 2.032, 10.172], [3.983, 4.025, 0.715], [5.968, 4.018, 2.029], [6.014, 5.982, 3.371], [3.987, 5.99, 4.725], [3.958, 3.969, 6.077], [5.996, 3.99, 7.378], [5.958, 5.982, 8.802], [3.961, 5.958, 10.164]]}}, "second_layer": {"material": "Si0.96875Sn0.03125", "cell": "one special quasirandom structure of 32 atoms", "unstrained_a_by_Vegards_law_A": 5.466, "mean_strain_in_plane_percent": 3.37, "strain_along_growth_axis_percent": -2.56, "mean_tensile_stress_in_plane_GPa": 5.5, "mean_bond_lengths_A": {"Si–Si": 2.392, "Si–Sn": 2.549}, "band_gap_eV": {"HSE06": 0.503, "HSE06 with spin–orbit coupling": 0.5}, "HSE06_valleys_above_conduction_edge_eV": {"Δ": [0.55, 0.55, 0.0], "X": [0.66, 0.66, 0.19], "L": [1.04, 1.04, 1.04, 1.04], "Γ": [2.24]}, "splitting_of_top_two_valence_bands_from_its_parents_under_this_strain_eV": 0.4, "small_cells_own_highest_level_above_the_valence_edge_eV": -0.036, "structure_before_relaxing": {"cell_A": [[7.99, 0.0, 0.0], [0.0, 7.99, 0.0], [0.0, 0.0, 10.597]], "symbols": ["Si", "Si", "Si", "Si", "Si", "Si", "Si", "Si", "Si", "Si", "Si", "Si", "Si", "Si", "Si", "Si", "Si", "Si", "Si", "Si", "Si", "Si", "Si", "Si", "Si", "Si", "Si", "Si", "Si", "Sn", "Si", "Si"], "positions_A": [[0.0, 0.0, 0.662], [1.998, 0.0, 1.987], [1.998, 1.998, 3.312], [0.0, 1.998, 4.636], [0.0, 0.0, 5.961], [1.998, 0.0, 7.285], [1.998, 1.998, 8.61], [0.0, 1.998, 9.935], [0.0, 3.995, 0.662], [1.998, 3.995, 1.987], [1.998, 5.993, 3.312], [0.0, 5.993, 4.636], [0.0, 3.995, 5.961], [1.998, 3.995, 7.285], [1.998, 5.993, 8.61], [0.0, 5.993, 9.935], [3.995, 0.0, 0.662], [5.993, 0.0, 1.987], [5.993, 1.998, 3.312], [3.995, 1.998, 4.636], [3.995, 0.0, 5.961], [5.993, 0.0, 7.285], [5.993, 1.998, 8.61], [3.995, 1.998, 9.935], [3.995, 3.995, 0.662], [5.993, 3.995, 1.987], [5.993, 5.993, 3.312], [3.995, 5.993, 4.636], [3.995, 3.995, 5.961], [5.993, 3.995, 7.285], [5.993, 5.993, 8.61], [3.995, 5.993, 9.935]]}, "structure_after_relaxing": {"cell_A": [[7.99, 0.0, 0.0], [0.0, 7.99, 0.0], [0.0, 0.0, 10.652]], "symbols": ["Si", "Si", "Si", "Si", "Si", "Si", "Si", "Si", "Si", "Si", "Si", "Si", "Si", "Si", "Si", "Si", "Si", "Si", "Si", "Si", "Si", "Si", "Si", "Si", "Si", "Si", "Si", "Si", "Si", "Sn", "Si", "Si"], "positions_A": [[0.02, -0.0, 0.694], [1.998, -0.0, 1.997], [1.998, 1.978, 3.301], [0.02, 1.983, 4.633], [0.005, 0.0, 5.992], [1.998, 0.0, 7.323], [1.998, 1.993, 8.654], [0.015, 1.977, 10.013], [-0.002, 3.995, 0.665], [1.998, 3.995, 1.992], [1.998, 6.012, 3.301], [0.02, 6.008, 4.633], [0.116, 3.995, 5.899], [1.998, 3.995, 7.32], [1.998, 5.997, 8.654], [0.015, 6.013, 10.013], [3.975, -0.0, 0.694], [5.993, 0.0, 2.002], [5.993, 2.0, 3.329], [3.975, 1.983, 4.633], [3.991, 0.0, 5.992], [5.993, -0.0, 7.326], [5.993, 1.881, 8.747], [3.98, 1.977, 10.013], [3.997, 3.995, 0.665], [5.993, 3.995, 1.997], [5.993, 5.991, 3.329], [3.975, 6.008, 4.633], [3.879, 3.995, 5.899], [5.993, 3.995, 7.323], [5.993, 6.109, 8.747], [3.98, 6.013, 10.013]]}}, "superlattice_before_relaxing": {"cell_A": [[7.99, 0.0, 0.0], [0.0, 7.99, 0.0], [0.0, 0.0, 32.213]], "symbols": ["Ge", "Si", "Si", "Si", "Ge", "Ge", "Si", "Si", "Ge", "Si", "Si", "Si", "Si", "Si", "Si", "Ge", "Ge", "Si", "Ge", "Si", "Si", "Ge", "Ge", "Ge", "Si", "Si", "Si", "Ge", "Si", "Ge", "Ge", "Si", "Ge", "Si", "Si", "Si", "Ge", "Si", "Si", "Si", "Ge", "Si", "Ge", "Si", "Si", "Si", "Si", "Ge", "Si", "Si", "Si", "Si", "Si", "Si", "Si", "Si", "Si", "Si", "Si", "Si", "Si", "Si", "Si", "Si", "Si", "Si", "Si", "Si", "Si", "Si", "Si", "Si", "Si", "Si", "Si", "Si", "Si", "Sn", "Si", "Si", "Si", "Si", "Si", "Si", "Si", "Si", "Si", "Si", "Si", "Si", "Si", "Si", "Si", "Si", "Si", "Si"], "positions_A": [[0.015, 0.026, 0.702], [1.993, 0.003, 2.087], [2.008, 2.005, 3.388], [0.033, 2.03, 4.718], [0.014, 7.983, 6.034], [2.025, 0.001, 7.461], [1.977, 2.03, 8.791], [0.03, 2.003, 10.143], [0.012, 3.969, 0.708], [2.023, 3.994, 2.061], [1.976, 5.986, 3.367], [0.009, 5.959, 4.696], [0.038, 4.001, 6.055], [1.995, 3.994, 7.431], [2.03, 5.959, 8.784], [0.034, 5.988, 10.135], [3.979, 7.959, 0.71], [5.997, 7.969, 2.054], [5.981, 2.009, 3.394], [3.961, 2.001, 4.747], [3.982, 0.026, 6.059], [5.966, 0.005, 7.408], [6.015, 2.007, 8.811], [3.964, 2.032, 10.172], [3.983, 4.025, 0.715], [5.968, 4.018, 2.029], [6.014, 5.982, 3.371], [3.987, 5.99, 4.725], [3.958, 3.969, 6.077], [5.996, 3.99, 7.378], [5.958, 5.982, 8.802], [3.961, 5.958, 10.164], [0.015, 0.026, 11.526], [1.993, 0.003, 12.91], [2.008, 2.005, 14.212], [0.033, 2.03, 15.541], [0.012, 3.969, 11.532], [2.023, 3.994, 12.885], [1.976, 5.986, 14.191], [0.009, 5.959, 15.52], [3.979, 7.959, 11.534], [5.997, 7.969, 12.877], [5.981, 2.009, 14.217], [3.961, 2.001, 15.57], [3.983, 4.025, 11.538], [5.968, 4.018, 12.852], [6.014, 5.982, 14.195], [3.987, 5.99, 15.548], [0.02, 0.0, 16.929], [1.998, 0.0, 18.232], [1.998, 1.978, 19.536], [0.02, 1.983, 20.868], [0.005, 0.0, 22.227], [1.998, 0.0, 23.558], [1.998, 1.993, 24.89], [0.015, 1.977, 26.248], [7.988, 3.995, 16.901], [1.998, 3.995, 18.228], [1.998, 6.012, 19.536], [0.02, 6.008, 20.868], [0.116, 3.995, 22.134], [1.998, 3.995, 23.555], [1.998, 5.997, 24.89], [0.015, 6.013, 26.248], [3.975, 0.0, 16.929], [5.993, 0.0, 18.237], [5.993, 2.0, 19.564], [3.975, 1.983, 20.868], [3.991, 0.0, 22.227], [5.993, 0.0, 23.562], [5.993, 1.881, 24.982], [3.98, 1.977, 26.248], [3.997, 3.995, 16.901], [5.993, 3.995, 18.232], [5.993, 5.991, 19.564], [3.975, 6.008, 20.868], [3.879, 3.995, 22.134], [5.993, 3.995, 23.558], [5.993, 6.109, 24.982], [3.98, 6.013, 26.248], [0.02, 0.0, 27.58], [1.998, 0.0, 28.884], [1.998, 1.978, 30.188], [0.02, 1.983, 31.52], [7.988, 3.995, 27.552], [1.998, 3.995, 28.879], [1.998, 6.012, 30.188], [0.02, 6.008, 31.52], [3.975, 0.0, 27.58], [5.993, 0.0, 28.889], [5.993, 2.0, 30.216], [3.975, 1.983, 31.52], [3.997, 3.995, 27.552], [5.993, 3.995, 28.884], [5.993, 5.991, 30.216], [3.975, 6.008, 31.52]]}, "superlattice_after_relaxing": {"cell_A": [[7.99, 0.0, 0.0], [0.0, 7.99, 0.0], [0.0, 0.0, 32.213]], "symbols": ["Ge", "Si", "Si", "Si", "Ge", "Ge", "Si", "Si", "Ge", "Si", "Si", "Si", "Si", "Si", "Si", "Ge", "Ge", "Si", "Ge", "Si", "Si", "Ge", "Ge", "Ge", "Si", "Si", "Si", "Ge", "Si", "Ge", "Ge", "Si", "Ge", "Si", "Si", "Si", "Ge", "Si", "Si", "Si", "Ge", "Si", "Ge", "Si", "Si", "Si", "Si", "Ge", "Si", "Si", "Si", "Si", "Si", "Si", "Si", "Si", "Si", "Si", "Si", "Si", "Si", "Si", "Si", "Si", "Si", "Si", "Si", "Si", "Si", "Si", "Si", "Si", "Si", "Si", "Si", "Si", "Si", "Sn", "Si", "Si", "Si", "Si", "Si", "Si", "Si", "Si", "Si", "Si", "Si", "Si", "Si", "Si", "Si", "Si", "Si", "Si"], "positions_A": [[-0.002, 0.0, 0.671], [1.993, 0.003, 2.048], [2.002, 2.005, 3.36], [0.037, 2.03, 4.706], [0.017, 7.981, 6.022], [2.026, 0.0, 7.455], [1.978, 2.031, 8.79], [0.035, 2.003, 10.149], [-0.003, 3.995, 0.675], [2.024, 3.992, 2.021], [1.981, 5.985, 3.336], [0.013, 5.957, 4.675], [0.041, 4.003, 6.043], [1.996, 3.994, 7.425], [2.031, 5.958, 8.783], [0.037, 5.988, 10.141], [3.997, 7.985, 0.683], [5.998, 7.968, 2.049], [5.986, 2.01, 3.383], [3.957, 2.002, 4.726], [3.979, 0.028, 6.047], [5.965, 0.005, 7.401], [6.017, 2.007, 8.813], [3.962, 2.034, 10.181], [3.998, 3.999, 0.677], [5.967, 4.017, 2.018], [6.009, 5.98, 3.361], [3.982, 5.989, 4.713], [3.956, 3.967, 6.066], [5.997, 3.99, 7.372], [5.956, 5.982, 8.804], [3.957, 5.956, 10.173], [0.021, 0.028, 11.536], [1.994, 0.003, 12.937], [2.007, 2.003, 14.252], [0.016, 2.006, 15.574], [0.016, 3.969, 11.543], [2.018, 3.994, 12.917], [1.97, 5.989, 14.23], [-0.009, 5.986, 15.561], [3.975, 7.958, 11.545], [5.997, 7.97, 12.879], [5.982, 2.005, 14.223], [3.978, 2.001, 15.595], [3.98, 4.026, 11.559], [5.973, 4.018, 12.865], [6.021, 5.988, 14.199], [4.004, 5.99, 15.561], [-0.01, -0.001, 16.876], [1.991, -0.001, 18.181], [1.991, 1.967, 19.519], [0.024, 1.977, 20.869], [0.004, -0.001, 22.23], [1.998, -0.001, 23.558], [1.997, 1.992, 24.889], [0.02, 1.972, 26.257], [7.989, 3.997, 16.902], [1.993, 3.997, 18.234], [1.995, 6.024, 19.52], [0.022, 6.013, 20.863], [0.119, 3.997, 22.129], [1.998, 3.996, 23.552], [1.998, 5.998, 24.89], [0.021, 6.018, 26.258], [4.004, 0.02, 16.909], [5.999, 0.005, 18.233], [5.998, 1.997, 19.569], [3.97, 1.977, 20.859], [3.99, 0.0, 22.227], [5.992, -0.0, 23.566], [5.993, 1.877, 24.991], [3.975, 1.973, 26.254], [3.996, 3.976, 16.927], [5.997, 3.991, 18.24], [5.994, 5.994, 19.56], [3.972, 6.014, 20.859], [3.876, 3.995, 22.125], [5.992, 3.995, 23.56], [5.993, 6.113, 24.992], [3.974, 6.017, 26.255], [0.03, 0.001, 27.607], [2.003, 0.002, 28.942], [2.003, 2.012, 30.23], [-0.006, 2.003, 31.518], [7.991, 3.994, 27.551], [1.999, 3.993, 28.879], [2.001, 5.978, 30.222], [-0.001, 5.987, 31.518], [3.965, 0.0, 27.597], [5.987, -0.0, 28.89], [5.987, 2.003, 30.206], [4.002, 2.026, 31.548], [3.994, 3.995, 27.549], [5.992, 3.995, 28.874], [5.989, 5.987, 30.208], [3.996, 5.963, 31.54]]}, "run_times": ["r²SCAN+rVV10 relaxation of a strained layer in VASP, 2 runs (32 atoms): 864 to 932 s each on 16 vCPUs (AMD EPYC).", "r²SCAN and HSE06 levels of a strained layer in VASP, 2 runs (32 atoms): 339 to 1,093 s each on 16 vCPUs (Intel Xeon).", "r²SCAN levels of a strained layer, without and with spin–orbit coupling, in VASP, 2 runs (32 atoms): 211 to 537 s each on 16 vCPUs (AMD EPYC).", "r²SCAN relaxation of the superlattice in VASP (96 atoms): 3,034 s on 60 vCPUs (AMD EPYC)."]}